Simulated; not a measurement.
{"step": "SiH3I* → SiH3* + I*", "face": "Mo(111)", "about": "Part of a network of reactions for the thermal atomic layer deposition of Mo on itself. The slab was cut from the crystal at rev-vdW-DF2's lattice (a = 3.149 Å), and is 9.7 Å thick, with its lowest 50% of atoms held. In rev-vdW-DF2 its surface energy is 8% above that of the lowest face that was tried, (110). In rev-vdW-DF2's tests of this slab with Cl, CO and an adatom, a finer k-mesh than the energies' moved an energy of adsorption by up to 0.03 eV (1.5%), a wider cell (where the site was the same) by 0.010 eV (0.6%), and more held layers by 0.06 eV (3.7%), where the percentages are of those energies' mean size.", "method": "Plane-wave PAW DFT in our DFT code. rev-vdW-DF2 made the structures and vibrations, from starts that learned potentials proposed, and r²SCAN+rVV10, optB88-vdW and RPBE are single points on those structures. optB88-vdW is close kin to rev-vdW-DF2, so their agreement shows little, and RPBE has no dispersion, so it binds large fragments too weakly. A star marks what is adsorbed. Each fragment is alone in its cell on a clean face, where a film that grows is crowded and rough. Energies are electronic, with no zero-point energy unless they say so. The slab is Mo84, with its lowest 42 atoms held, in a cell of 1.20 nm² by 25 Å, with a dipole correction. Its k-mesh is 2×2 shifted for structures and 3×3 shifted for energies, which are extrapolated from a Gaussian smearing of 0.2 eV. Each energy had a search for lower electronic states. rev-vdW-DF2's also tested for a magnet, and the other methods have spin only where it found one. Wavenumbers are with the slab held still, so by the reduced mass the stretch of a bond to one of its atoms is too low, by up to about half where that atom is much the lighter. Reactants and products are each at their lowest found, and apart, from runs that aren't among those timed here. For a metal complex that any cycle doses, a whole silane, H2, O2, O3 and N2O, that is only among the forms in which it lands from the gas. Free molecules and solids were relaxed in rev-vdW-DF2 too, in cells and meshes of their own, and each method has one cutoff for them and the slab. Atoms count as bonded within 1.22 times the sum of their covalent radii plus 0.1 Å, and hollows of different stacking aren't told apart.", "search": "The learned potential PET-MAD began 18 scans and 40 guesses with the bonds half made, and refined the lowest, which it also tried at 24 other places. Another learned potential climbed from 32 copies of the lowest tops. DFT tried 1 of the lowest paths, and a lower one may exist. Moves between sites and conformers are taken to be faster than the step. One calculator jumped between all these structures, which is the likely cause of any warning on its trajectory's energy.", "known_errors": ["Against 15 barriers of small molecules on Ru, Rh, Ir and NiAl, derived from measurements (three are those of functionals that match molecular beams, one of them RPBE), the mean absolute error was 0.41 eV (46% of the mean size) in rev-vdW-DF2, 0.50 (55%) in r²SCAN+rVV10, 0.35 (39%) in optB88-vdW and 0.16 (18%) in RPBE. On average rev-vdW-DF2 put the 7 from the gas 0.56 eV (77%) too low, the 5 splittings on the surface 0.29 eV (31%) too low and the 3 recombinations 0.28 eV (22%) too high. In rev-vdW-DF2, 29 differences between them of over 0.2 eV (0.87 on average) were 58% off, and 86% had the right sign. So rev-vdW-DF2 missed our pass mark (0.2 eV and 25%, with differences under 50% off and 85% right in sign). RPBE met it. Trends between faces are barely tested. No measured case had a halogen, a precursor or a large ligand, or was on Mo or a silicide.", "A random 162 steps were searched again on PET-MAD alone, about three times as hard and from another seed. In rev-vdW-DF2 its top was over 0.1 eV lower (about 14% of a typical barrier) in 24, and that much higher in 11. Only 10 of the lower ones were converged saddles that lead to the products, and those were at most 0.5 eV lower.", "As a test of the program alone, VASP made r²SCAN+rVV10 single points on the same structures for 1099 steps of smaller fragments without spin. Its barriers differed from our DFT code's by a mean 0.004 eV (0.6% of their mean size), and by at most 0.03."], "outcome": "On the lowest proposed path DFT found no saddle, and its start relaxed straight to the products. The top is no stationary point: DFT relaxed it with its reacting coordinates held where PET-MAD's path was highest, and with springs on any other bond within the adsorbate that was about to part.", "top_above_the_free_molecule_eV": {"rev-vdW-DF2": -2.33, "r²SCAN+rVV10": -2.62, "optB88-vdW": -2.23, "RPBE": -1.43, "range": "1.19 eV, 55% of their mean size (0.39 eV without RPBE)", "signs": "agree"}, "rates": {"about": "By transition-state theory, at kT/h over the highest in free energy of the top and the two sides, with no tunnelling, diffusion or count of equivalent paths. Where two fragments meet, a constant is per site, and is to be multiplied by both coverages. The adsorbate's atoms vibrate harmonically on a rigid slab, with imaginary modes and those under 50 cm⁻¹ raised to that, which understates the entropy of what is loosely bound.", "°C": [200, 300, 400], "backward": {"rev-vdW-DF2_zero_point_change_to_the_top_eV": -0.02, "rev-vdW-DF2_prefactor_over_the_top_at_300_°C_per_s": "9.0e+12", "log10_rate_constant_per_s": {"rev-vdW-DF2": [-11.1, -6.9, -3.9], "r²SCAN+rVV10": [-14.4, -9.6, -6.2], "optB88-vdW": [-9.9, -5.9, -3.0], "RPBE": [-10.3, -6.2, -3.3], "range": [4.5, 3.7, 3.2], "range_without_RPBE": [4.5, 3.7, 3.2]}}}, "in_rev-vdW-DF2": {"apart": {"I*": "I to 3 Mo", "SiH3*": "Si to 7 Mo; H to 1 Mo (×3)"}, "along_the_path": {"top": {"eV_against_the_top_on_the_structures_mesh": 0.0, "parting_Si1–I5_Å": 2.76, "bonded": "Si to 3 Mo; H to 1 Mo (×2); I to 1 Mo"}, "after": {"eV_against_the_top_on_the_structures_mesh": -1.99, "parting_Si1–I5_Å": 3.78, "bonded": "Si to 7 Mo; H to 1 Mo (×3); I to 3 Mo"}}, "at_the_top": {"bonds_to_the_slab_Å": {"Si1–Mo(s)": [2.57, 2.71, 2.74], "H3–Mo(s)": [1.83], "H4–Mo(s)": [1.83], "I5–Mo(s)": [2.83]}, "own_bonds_Å": {"Si1–H2": 1.49, "Si1–H3": 1.77, "Si1–H4": 1.76, "Si1–I5": 2.76}, "bader_charge_e": -0.81, "bader_charges_e": {"Si1": 1.25, "H2": -0.62, "H3": -0.51, "H4": -0.52, "I5": -0.41}, "work_function_eV": {"clean": 4.27, "with_it": 4.54}, "d_band_centre_of_the_bonded_atoms_when_clean_eV": -0.12, "largest_move_of_a_slab_atom_Å": 0.13, "wavenumbers_cm-1": "55i 26 74 124 159 263 321 431 530 732 946 981 1514 1530 2110", "structure_Å": "Si1 0.00 0.00 1.51; H2 -0.30 0.82 2.73; H3 -1.57 -0.75 1.80; H4 1.66 0.51 1.81; I5 0.89 -2.38 2.61; Mo(s) 0.43 -1.17 -0.73; Mo(s) 2.18 0.83 0.08; Mo(s) -2.20 -0.68 0.09; Mo(s) 1.27 -3.58 0.08"}}, "notes": ["SiH3I* has no energy, as it relaxed to SiH* + 2 H* + I*."], "doubts": ["Some of these results are doubtful; see the notes after them."], "notes_on_the_results": {"doubts": ["On PET-MAD the molecule broke as it landed in 39 of 40 tries, so it probably also has a faster way to split than this one."]}, "run_times": ["a search for a fragment's poses with the learned potential PET-MAD (89 atoms): 492 s on 16 vCPUs (AMD EPYC).", "a search for a step's saddles with the learned potential PET-MAD (89 atoms): 671 s on 16 vCPUs (AMD EPYC).", "rev-vdW-DF2 search for a saddle and its ends in our DFT code, with the learned potential PET-MAD choosing the steps (89 atoms): 2,687 s on 16 vCPUs (Intel Xeon).", "rev-vdW-DF2 relaxation of a slab in our DFT code (84 atoms): 71 s on 16 vCPUs (Intel Xeon).", "rev-vdW-DF2 single point on a slab in our DFT code, with a search for lower electronic states, 3 runs (84 to 89 atoms): 55 to 929 s each on 16 vCPUs (AMD EPYC, Intel Xeon).", "r²SCAN+rVV10 single point on a slab in our DFT code, with a search for lower electronic states, 2 runs (84 to 89 atoms): 183 to 260 s each on 16 vCPUs (AMD EPYC).", "optB88-vdW single point on a slab in our DFT code, with a search for lower electronic states, 2 runs (84 to 89 atoms): 81 to 501 s each on 16 vCPUs (Intel Xeon).", "RPBE single point on a slab in our DFT code, with a search for lower electronic states, 2 runs (84 to 89 atoms): 93 to 168 s each on 16 vCPUs (Intel Xeon).", "searches for saddles and their ends with a learned potential, and not DFT (89 atoms): 36 s on one shared H100.", "rev-vdW-DF2 force constants of an adsorbate by finite differences in our DFT code (89 atoms): 788 s on 16 vCPUs (Intel Xeon)."]}